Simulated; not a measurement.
{"formula": "AgCrTiS4", "space_group": "P1", "property": "magnetic ground state among collinear orders", "method": {"name": "r²SCAN", "program": "dft", "known_error": "On insulators without a U in our tests, it told rightly whether a magnet has a net moment or is an antiferromagnet in 124 of 135, missed measured ordered moments by 0.4 μB on average, and gave an order to 9 of 22 that really have none. Its competing phases and elements may have used any of our builds. Put on one zero, their energies agreed within 0.13 meV per atom in nine of ten, but about one magnetic run in fifty ended in another state."}, "notes": ["The moments are spins alone, and a site's is that within a sphere whose radius is about 0.4 of its atom's shortest bond.", "A label such as Cr1 counts that element's sites, in the structure's order."], "caution": "Some of these results are doubtful; see the notes after them.", "values": {"magnetic_order": "antiferromagnetic", "kind_of_order_is_decided_in_this_method": true, "net_moment_μB_per_formula_unit": 0.0, "site_moments_μB": {"Cr1": [2.65, -2.65], "Cr3": [2.64, -2.64], "Cr2": [2.65, -2.65], "Cr4": [2.63, -2.63], "Ti3": [0.04, -0.04], "S15": [0.05, -0.05], "S1": [0.05, -0.05]}, "list_of_orders": [{"order": "spins opposed in none of the Cr1–Cr4 pairs at 3.44 Å, all of the Cr2–Cr3 pairs at 3.46 Å, none at 3.49 Å, none of the Cr1–Cr3 pairs at 6.85 Å, all of the Cr1–Cr2 pairs at 6.86 Å and all at 6.90 Å", "energy_meV_per_magnetic_atom": -5.0}, {"order": "spins opposed in none of the Cr1–Cr4 pairs at 3.44 Å, all of the Cr2–Cr3 pairs at 3.46 Å, none at 3.49 Å, all of the Cr1–Cr3 pairs at 6.85 Å, none of the Cr1–Cr2 pairs at 6.86 Å and all at 6.90 Å", "energy_meV_per_magnetic_atom": -4.7}, {"order": "spins opposed in none of the Cr1–Cr4 pairs at 3.44 Å, all of the Cr2–Cr3 pairs at 3.46 Å, none at 3.49 Å, none of the Cr1–Cr3 pairs at 6.85 Å, all of the Cr1–Cr2 pairs at 6.86 Å and none at 6.90 Å", "energy_meV_per_magnetic_atom": -4.6}, {"order": "the ground state's order (spins opposed in all of the Cr1–Cr4 pairs at 3.44 Å, all of the Cr2–Cr3 pairs at 3.46 Å, none at 3.49 Å, all of the Cr1–Cr3 pairs at 6.85 Å, none of the Cr1–Cr2 pairs at 6.86 Å and all at 6.90 Å)", "energy_meV_per_magnetic_atom": -3.5}, {"order": "parallel spins", "energy_meV_per_magnetic_atom": 0}]}, "structure": {"cell": {"a": 5.967, "b": 6.929, "c": 13.706, "alpha": 75.42, "beta": 90.79, "gamma": 90.01}, "sites": [["Ag", "1a", 0, 0, 0], ["Ag", "1a", 0.0018, 0.7231, 0.5289], ["Ag", "1a", 0.6274, 0.4698, 0.0295], ["Ag", "1a", 0.6675, 1.2398, 0.5017], ["Cr", "1a", -0.0016, 0.1073, 0.7528], ["Cr", "1a", 0.1363, 0.108, 0.2559], ["Cr", "1a", 0.1373, 0.5998, 0.2562], ["Cr", "1a", 0.4927, 0.8622, 0.7553], ["Ti", "1a", 0.0156, 0.6222, 0.7557], ["Ti", "1a", 0.6384, 0.369, 0.2525], ["Ti", "1a", 0.6024, 0.8637, 0.2607], ["Ti", "1a", 0.4934, 0.333, 0.757], ["S", "1a", 0.2897, 0.9068, 0.1508], ["S", "1a", 0.2935, 0.4061, 0.1518], ["S", "1a", 0.163, 0.3058, 0.8585], ["S", "1a", 0.1684, 0.8069, 0.8613], ["S", "1a", 0.3379, 0.66, 0.6521], ["S", "1a", 0.4661, 0.0536, 0.364], ["S", "1a", 0.4678, 0.5502, 0.3626], ["S", "1a", 0.3245, 0.1582, 0.6481], ["S", "1a", 0.669, 0.0511, 0.8615], ["S", "1a", 0.8003, 0.1478, 0.1525], ["S", "1a", 0.8022, 0.6638, 0.1521], ["S", "1a", 0.6653, 0.5614, 0.8511], ["S", "1a", 0.8195, 0.916, 0.6503], ["S", "1a", 0.9746, 0.3029, 0.3589], ["S", "1a", 0.9683, 0.8072, 0.3499], ["S", "1a", 0.8255, 0.4019, 0.6508]], "relaxed_in": "r²SCAN", "starting_structure": "a calculated one from the Materials Project"}, "ground_state": {"method": "r²SCAN", "program": "dft", "energy_above_hull_meV_per_atom": 18}, "notes_on_the_results": {"notes": ["By their coarse meshes of k-points, the list's energies can be several meV off.", "The crystal's relaxation moved far from the starting structure.", "Another structure of this formula, one from the Materials Project in space group I2_12_12_1, lies 14 meV per atom below the crystal.", "Spins are opposed in all of the Cr1–Cr4 pairs at 3.40 Å and in all of the Cr2–Cr3 pairs at 3.41 Å. The spins form (0 1 −1) layers 1.3 to 2.7 Å apart, three up and three down.", "This is the lowest state found from 44 collinear starts. The list's distances and energies, per Cr, are from rougher runs with fewer k-points, on the structure relaxed from parallel spins. With the two compared states relaxed and with the full k-points, this state lies 7.1 meV per Cr below parallel spins. The order that is lowest in the list ends 0.5 meV per Cr above this one. The list leaves out further states, from −4.3 up.", "Without a U, the gap in r²SCAN of a compound with moments on an open d shell can be several times too narrow."]}}